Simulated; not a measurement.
{"formula": "GaSbO4", "space_group": "I4_1md", "property": "elastic stiffness", "method": {"name": "r²SCAN, from the stresses under strains of about 1% with the atoms relaxed, at 0 K", "program": "dft", "known_error": "In our tests of r²SCAN on semiconductors and insulators without moments, the bulk modulus was typically 6% from the measured one (167 crystals), and the shear modulus 4%, mostly too high (57)."}, "notes": ["The constants are the independent ones, in Voigt's notation, with x along a and y in the plane of a and b.", "The first three moduli are a polycrystal's, as Hill's means of Reuss's and Voigt's bounds, and they give the sound speeds and the Debye temperature. The hydrostatic bulk modulus is a single crystal's, in the limit of zero pressure. The minimum conductivity is Cahill's estimate of what vibrations alone would carry in the same solid fully disordered, at high temperature, and isn't the crystal's.", "An elastically stable crystal can still have unstable vibrations.", "The values leave out spin–orbit coupling.", "The remaining notes are on the crystal's structure and ground state.", "The gap in r²SCAN is typically 20 to 30% too narrow, by our tests."], "values": {"bulk_modulus_GPa": 214, "shear_modulus_GPa": 110, "young_modulus_GPa": 283, "poisson_ratio": 0.28, "elastically_stable": true, "elastic_constants_GPa": {"C11": 437, "C12": 13.2, "C13": 153, "C33": 449, "C44": 113, "C66": 50.4}, "density_g_per_cm3": 6.58, "hydrostatic_bulk_modulus_GPa": 211, "bulk_modulus_bounds_GPa": [211, 218], "shear_modulus_bounds_GPa": [98.7, 122], "universal_anisotropy_index": 1.2, "bulk_over_shear_modulus": 1.94, "young_moduli_along_x_y_z_GPa": [380, 380, 344], "linear_compressibilities_along_x_y_z_per_TPa": [1.91, 1.91, 0.93], "longitudinal_sound_speed_km_per_s": 7.42, "transverse_sound_speed_km_per_s": 4.1, "mean_sound_speed_km_per_s": 4.57, "debye_temperature_K": 616, "minimum_lattice_thermal_conductivity_W_per_m_K": 1.8}, "measured": ["Measured on GaSbO4 (tetragonal, P42/mnm): density 6.57 g/cm³.", "Measured on GaSbO4 (tetragonal, P42/mnm): density 6.57 g/cm³ (powder, from lattice parameters, X-ray density)."], "structure": {"cell": {"a": 6.509, "c": 6.091}, "sites": [["Ga", "4a", 0, 0, 0], ["Sb", "4a", 0, 0, 0.4858], ["O", "8b", 0, 0.1917, 0.7418], ["O", "8b", 0, 0.1976, 0.2445]], "relaxed_in": "r²SCAN", "starting_structure": "a calculated one from the Open Quantum Materials Database"}, "ground_state": {"method": "r²SCAN", "program": "dft", "energy_above_hull_meV_per_atom": 0, "magnetic_order": "none"}, "run_times": {"this_property": ["r²SCAN relaxation in a fixed cell for the elastic constants, 4 runs (12 atoms, 192 k-points): from 12 s to 18 s (both of those: 5 steps) on 16 vCPUs (AMD EPYC), summing to 55 s.", "r²SCAN relaxation in a fixed cell for the elastic constants (12 atoms, 192 k-points, 1 step): 11 s on 4 vCPUs (AMD EPYC).", "Together these used 15 vCPU-minutes."]}}